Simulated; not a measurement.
{"formula": "Cs3VCl7", "space_group": "P4/mbm", "property": "relaxed structure and formation energy", "method": {"name": "r²SCAN+U+rVV10 (U = 1 eV on V)", "program": "dft", "known_error": "On oxides and halides with a U in our tests, it missed measured formation enthalpies by 0.03 eV per atom and volumes by 2% on average. Its competing phases and elements may have used any of our builds. Put on one zero, their energies agreed within 0.13 meV per atom in nine of ten, but about one magnetic run in fifty ended in another state."}, "notes": ["A learned potential took the relaxation's first steps, and DFT finished it. No distortion of lower symmetry was looked for, except any that an order of spins or orbitals brings, so the crystal may be unstable against one.", "The hull is built from a list of measured and predicted phases of these elements, in the same method. Most of those were relaxed by a learned potential and then loosely by DFT, which in a few left the potential's cell as it was.", "The energies of the metals with a U, and of O₂, F₂ and Cl₂, each have a shift that is fitted to measured formation enthalpies.", "A label such as Cs1 counts that element's sites, in the structure's order.", "The formation energy is relative to bcc Cs, V's fitted energy and Cl₂'s fitted energy.", "Our list of phases has no other structure of this formula, so none was compared.", "In our tests on five chlorides and bromides, the gap in r²SCAN with a U was up to 1.5 eV too narrow.", "r²SCAN+U+rVV10 can choose the wrong magnetic order, or give one to a crystal that really has none.", "A U can give moments to a compound with one d electron that really has none, as it does the metal SrVO₃, and VO₂, whose ions really pair."], "caution": "Some of these results are doubtful; see the notes after them.", "structure": {"cell": {"a": 9.83, "c": 7.112}, "sites": [["Cs", "2a", 0, 0, 0], ["Cs", "4h", 0.1789, 0.6789, 0.5], ["V", "2d", 0, 0.5, 0], ["Cl", "2b", 0, 0, 0.5], ["Cl", "4g", 0.1671, 0.6671, 0], ["Cl", "8k", 0.3829, 0.8829, 0.2299]], "relaxed_in": "r²SCAN+U+rVV10 (U = 1 eV on V)", "before_relaxation": {"source": "a calculated one from the Alexandria database", "space_group": "P4/mbm", "cell": {"a": 10.178, "c": 7.283}, "sites": [["Cs", "2a", 0, 0, 0], ["Cs", "4h", 0.1805, 0.6805, 0.5], ["V", "2d", 0, 0.5, 0], ["Cl", "2b", 0, 0, 0.5], ["Cl", "4g", 0.162, 0.662, 0], ["Cl", "8k", 0.3862, 0.8862, 0.2266]]}}, "values": {"formation_energy_eV_per_atom": -1.883, "energy_above_hull_meV_per_atom": 31, "band_gap_eV": 0.97, "gap_is_direct": true, "least_direct_gap_eV": 0.97, "density_g_per_cm3": 3.37, "volume_Å3_per_atom": 31.24, "magnetic_order": "ferromagnetic", "kind_of_order_is_decided_in_this_method": false, "net_moment_μB_per_formula_unit": 1.0, "dimensions_of_bonding": 3, "is_polar": false, "nearest_neighbours_Å": {"V–Cl": 2.31, "Cs–Cl": 3.42}, "neighbours": {"Cs1": "6 Cl (2 at 3.56 and 4 at 3.66 Å) [CsCl₆ octahedron; 8 more Cl at 4.26 Å]", "Cs2": "10 Cl at 3.42 to 3.61 Å", "V": "6 Cl (4 at 2.31 and 2 at 2.32 Å) [VCl₆ octahedron]", "Cl1": "6 Cs (2 at 3.56 and 4 at 3.61 Å)", "Cl2": "1 V at 2.32 Å and 4 Cs (2 at 3.56 and 2 at 3.66 Å)", "Cl3": "1 V at 2.31 Å and 3 Cs (1 at 3.42 and 2 at 3.54 Å)"}, "lowest_mixture_of_other_formulas": [{"formula": "Cs2VCl6", "space_group": "I4/mmm", "share_of_atoms": 0.818, "formation_energy_eV_per_atom": -1.831, "structure_is_from": "the Materials Project"}, {"formula": "CsCl", "space_group": "Pm-3m", "share_of_atoms": 0.182, "formation_energy_eV_per_atom": -2.285, "structure_is_from": "the Materials Project"}], "energy_above_that_mixture_meV_per_atom": 31}, "notes_on_the_results": {"notes": ["The lowest orders that were compared lie within 1 meV per magnetic atom of each other, so in this method the crystal would order only below about 10 K, if at all, unless other pairs of spins couple more strongly.", "The magnetic order is undecided, since the lowest states are too close to rank with confidence.", "Occupations of the d shells' natural orbitals, out of 1 for each spin, with U = 1 eV on V: V, majority 0.99, 0.42, 0.40, 0.21 × 2 and minority 0.35, 0.34, 0.16 × 2, 0.11.", "The electrons with a U may settle in several states, and this is the lowest that a search found in this cell. The orbitals with a U have less symmetry than the starting structure, and the atoms were free to follow.", "The band gap is direct, at M. Both edges of the gap belong to the majority spin."]}, "run_times": {"relaxation_and_ground_state": ["The learned potential PET-OMat, first guess at the structure, which DFT may not use (22 atoms): 10 s on 4 vCPUs (AMD EPYC).", "r²SCAN+U+rVV10 single point, 5 runs (22 atoms): from 27 s (16 k-points, light settings) to 59 s (16 k-points, spin-polarised) on 4 vCPUs (Intel Xeon), summing to 3.2 min.", "r²SCAN+U+rVV10 single point, 8 runs (spin-polarised): from 8 s (22 atoms, 16 k-points, light settings) to 34 s (22 atoms, 54 k-points) on 16 vCPUs, summing to 2.1 min.", "r²SCAN+U+rVV10 search for the lowest filling of the orbitals, 2 runs (22 atoms, 4 k-points, spin-polarised, light settings): 57 s to 17 min each on 4 vCPUs (Intel Xeon).", "r²SCAN+U+rVV10 relaxation, 3 runs (22 atoms, spin-polarised): from 36 s (54 k-points, 2 steps) to 44 s (16 k-points, 5 steps) on 16 vCPUs (Intel Xeon), summing to 2.0 min.", "r²SCAN+U+rVV10 single point with band energies, 2 runs (22 atoms, 54 k-points, spin-polarised): 19 s (bands at 19 k-points) and 36 s (bands at 42 k-points) on 16 vCPUs.", "Together these used 2.7 vCPU-hours."]}}